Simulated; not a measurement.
{"formula": "Ti2AlN", "space_group": "P6_3/mmc", "property": "dilute substitutional solute", "of": {"solute": "As"}, "method": {"name": "r²SCAN supercell, relaxed in a fixed cell and corrected for its strain", "program": "dft", "known_error": "In pure non-magnetic metals, plain r²SCAN missed 22 measured heats of solution by 0.13 eV on average and up to 0.5, 32 changes of volume by 0.6 Å³ and up to 3.8, with transition metals' the worst, and 18 bindings with a vacancy by 0.07 eV and up to 0.2, and all three heats at saturation were 0.3 to 0.7 eV too high; no compound was checked."}, "notes": ["One atom of As took the place of one of Al or N or Ti in a supercell of 96 atoms that repeats every 10.3 Å, and the atoms were relaxed in the fixed cell. Each of three unlike sites was calculated.", "No site between the atoms was calculated. Each relaxation kept its starting symmetry, so a lower form with less would have been missed. Zero-point motion and the entropy of vibrations are left out."], "structure": {"cell": {"a": 2.976, "c": 13.622}, "sites": [["Ti", "4f", "1/3", "2/3", 0.5856], ["Al", "2c", "1/3", "2/3", 0.25], ["N", "2a", 0, 0, 0]], "relaxed_in": "r²SCAN", "starting_structure": "a calculated one from the Materials Project"}, "values": {"replaces": "Al", "heat_of_solution_from_its_element_eV": -1.08, "chemical_potential_of_the_replaced_atom_for_that_heat_from_its_element_eV": -0.78, "heat_of_solution_at_saturation_eV": 0.65, "change_of_volume_Å3_per_solute_atom": -3.1}, "ground_state": {"method": "r²SCAN", "program": "dft", "energy_above_hull_meV_per_atom": 0, "magnetic_order": "none"}, "notes_on_the_results": {"notes": ["Its heat of solution on Al is −1.08 eV, counted from black As (space group Cmce, not its usual form), so dissolving it gives off heat. That is for the growth of the host that favours the solute most, with a chemical potential, counted from the element at 0 K, of −0.78 eV for Al, in equilibrium with solid Ti₂N from the Materials Project. It would be 1.28 eV on N and 2.61 eV on Ti, in the growth that favours each. So those differences aren't site preferences. In a growth in which the host is poorest in Al, the As prefers the site of Al to that of N by 2.76 eV. In a growth in which the host is poorest in N, the As prefers the site of Al to that of N by 2.19 eV. In a growth in which the host is poorest in Ti, the As prefers the site of Al to that of N by 2.76 eV. At saturation the heat on Al is 0.65 eV, with chemical potentials, counted from the elements at 0 K, of −1.25 eV for As and −0.29 eV for Al, in equilibrium with solid AlTi₄N₃ from the Materials Project, solid TiAl₃ and solid Ti₃AsN from Alexandria. That heat depends on how stable solid Ti₃AsN really is, for which only a predicted structure was used. The higher that is, the less dissolves.", "Relaxing moves the nearest atoms: 6 Ti by 0.05 Å inwards on average; 6 Al by 0.09 Å outwards on average. By the cell's stress and the host's bulk modulus, each atom of As would shrink the crystal by 3.1 Å³, or 24% of a mean atom's volume. No moment was put on the solute."]}, "run_times": {"this_property": ["Choice of a supercell: 2 s on 16 vCPUs (Intel Xeon).", "r²SCAN single point, 3 runs (8 atoms, 2,160 k-points): 15 to 16 s each on 4 vCPUs, summing to 46 s.", "r²SCAN single point, 6 runs (96 atoms): from 50 s (18 k-points, spin-polarised) to 3.5 min (180 k-points) on 16 vCPUs (AMD EPYC), summing to 12 min.", "r²SCAN relaxation in a fixed cell, 6 runs (96 atoms, 18 k-points): from 38 s (4 steps) to 1.9 min (9 steps) on 16 vCPUs (AMD EPYC), summing to 8.0 min.", "Together these used 5.4 vCPU-hours.", "Its runs, timed or not, include those on the perfect crystal, but not any shared ones behind its elements' energies and its competing phases."]}}